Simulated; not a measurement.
{"formula": "Cs2AgYF6", "space_group": "Fm-3m", "property": "Bader charges", "method": {"name": "r²SCAN, with Bader's analysis of the density", "program": "our DFT code", "known_error": "In our tests on over 100 crystals, our DFT code's and VASP's mean charges of an element differed by 0.01 e in the median, and by about 0.3 e at most, in perchlorates, where our DFT code's match a calculation with all the electrons."}, "notes": ["A Bader charge is not an oxidation state: in a salt it's usually smaller, and in an alloy it also counts how the atoms share the space.", "Our own script averages the atoms' charges, and gives any maximum of the density on a bond between two like atoms of a non-metal or metalloid to those atoms.", "The remaining notes are on the crystal's structure and ground state.", "r²SCAN puts Cu's and Ag's filled d levels too high, so such a compound's gap is typically 1 to 2 eV too narrow, and can close."], "structure": {"cell": {"a": 9.222}, "sites": [["Cs", "8c", 0.25, 0.25, 0.25], ["Ag", "4a", 0, 0, 0], ["Y", "4b", 0.5, 0.5, 0.5], ["F", "24e", 0.2651, 0, 0]], "relaxed_in": "r²SCAN", "starting_structure": "a calculated one from the Materials Project"}, "values": {"mean_charges_e": {"Cs": 0.92, "Ag": 0.79, "Y": 2.35, "F": -0.83}, "mean_basin_volumes_Å3": {"Cs": 34.3, "Ag": 19.2, "Y": 12.0, "F": 16.0}}, "ground_state": {"method": "r²SCAN", "program": "our DFT code", "energy_above_hull_meV_per_atom": 3, "magnetic_order": "none"}, "run_times": {"this_property": ["Our DFT code, r²SCAN single point with Bader charges (10 atoms, 6×6×6 k-mesh): 8 s on 4 vCPUs (Intel Xeon)."]}}